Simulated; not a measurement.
{"material": "amorphous SiO₂/largely crystalline HfO₂ with an oxide layer of 50% In and 50% Li", "family": "dipole layers between amorphous silica and largely crystalline hafnia", "design": {"dopant": "Li", "codopant": "In", "share": 50}, "added_cations_1e14_per_cm2": {"In": 3.63, "Li": 3.63}, "method": "Learned potentials made this structure. NEP89 quenched the two films, and PET-MAD relaxed them, and then, with every mass set to 25 u, melted the middle of the stack at 5000 K, held it at 3200 K for 4.5 ps, cooled it to 1400 K in 9 ps and then to 100 K, and relaxed it. r²SCAN at 500 eV (PAW, Γ point, dipole correction) then relaxed it for up to 12 steps, towards 0.12 eV/Å. Atoms tagged 0 stayed where the potentials put them, and those tagged 2 moved as one body. The undoped stacks' and crystalline oxides' values were calculated beforehand in the DFT code, with the same PAW files. A threshold shift is the vacuum step of a blank, which is the same stack with a layer of HfO₂, less this stack's.", "check_against_measurements": "This method missed its check: for six elements, differences between mean shifts were 0.32 V off, where 0.25 was allowed and predicting no change gives 0.44. That supports a large change's direction, and not its size. The other quantities are unchecked. No measured shift was compared for In. No measured shift was compared for Li.", "limits": "There is no silicon channel, gate metal or fixed charge, and the layer was put at the interface by hand. The potentials have no explicit long-range electrostatics. PET-MAD's energies favour large dipoles more than r²SCAN's do, so it probably exaggerates differences between layers. The slab's free faces can set its gap. The melt's height is fixed by an assumed volume for each oxide, which the added thickness mostly repeats.", "note": "This is one small glass. Its step scatters from glass to glass by 0.6 to 1.2 V, depending on the layer, so only the mean of many is a prediction. A state's shares are as the DFT code divides it among the atoms, and another division would give other shares.", "zero_of_the_shifts": "The blank only adds HfO₂ to HfO₂, which should shift nothing, yet its vacuum step lies 0.26 ± 0.05 V from that of the stack with no layer, for an unknown cause. So the zero of these shifts is unsure by about that much, and those from the blank were mostly more negative than the measured ones.", "threshold_shift_of_all_cells_V": {"mean": -0.662, "standard_error": 0.074, "cells": 127, "mean_from_the_stack_with_no_layer": -0.394}, "r2SCAN": {"vacuum_step_hafnia_less_silica_eV": -1.101, "slab_gap_eV": 2.701, "highest_filled_state_shares": {"O": 0.93, "Si": 0.04, "Hf": 0.0, "In": 0.0, "Li": 0.02}, "lowest_empty_state_shares": {"O": 0.54, "Si": 0.03, "Hf": 0.07, "In": 0.33, "Li": 0.02}, "threshold_shift_V": -0.826, "largest_force_left_eV_per_angstrom": 0.115, "dopants": {"In": {"effective_coordination_number": 4.76, "oxygen_bond_angstrom": 2.134, "share_of_its_oxygens_on_Si": 0.56, "share_of_its_oxygens_on_Hf": 0.44}, "Li": {"effective_coordination_number": 2.58, "oxygen_bond_angstrom": 1.938, "share_of_its_oxygens_on_Si": 0.82, "share_of_its_oxygens_on_Hf": 0.18}}, "Si_O_Si_bridges": 43, "oxygens_on_one_Si": 11, "O_O_bonds": 0}, "structure_from_the_learned_potentials": {"cell_angstrom": [10.5, 10.5, 28.0], "elements": "O O O O Si O O Si Si Si O O Si O O O O Si Si O O O O O Si Si O Si O O O O O Si Si Si O Si Si Si Si O O O O O O Si O O O O O O O O O O Si Si Si O O Si O O Si O O O Si O O O O O Hf O O Hf O O O O Hf O O O O O O O Hf O Hf O Hf O O Hf O O Hf Hf Hf Hf O Hf Hf O O Hf O O Hf O O O O O O Hf Hf O Hf O O O O O Hf Hf Hf O O Hf O Hf O O Hf O O O In O In In In O O Li O Li O O O Li Li O", "tags": "1011010000011000100100010110010101111111100011011001010111101110100100012111122221221221111122111222111211122112121221212111211212122222122112221111111111111111", "positions_angstrom": [[1.502, 6.614, 10.896], [8.428, 9.501, 7.33], [1.176, 2.831, 9.56], [10.339, 7.122, 13.135], [6.46, 1.243, 5.853], [4.968, 6.208, 12.575], [7.334, 5.438, 5.57], [0.918, 10.482, 6.368], [5.293, 10.36, 8.098], [8.407, 6.592, 6.029], [3.147, 2.494, 5.936], [8.045, 6.962, 14.223], [7.558, 9.17, 11.086], [2.041, 4.934, 5.907], [6.105, 4.55, 7.82], [6.341, 0.931, 7.446], [5.38, 0.163, 9.675], [0.314, 2.493, 8.18], [7.405, 8.448, 8.025], [1.92, 9.722, 10.125], [0.814, 1.424, 7.09], [8.409, 8.034, 5.198], [5.873, 8.886, 7.637], [6.51, 4.131, 11.832], [0.693, 5.272, 6.774], [5.276, 10.43, 12.587], [5.707, 1.409, 11.92], [3.574, 0.929, 5.982], [9.287, 2.164, 8.573], [4.837, 2.668, 9.618], [3.861, 0.274, 7.457], [3.734, 10.27, 12.112], [2.281, 0.068, 5.47], [0.588, 9.457, 9.184], [1.314, 7.227, 12.413], [7.196, 6.348, 15.422], [9.506, 2.553, 11.041], [0.573, 6.464, 9.546], [8.876, 1.3, 9.97], [8.943, 7.996, 13.346], [2.163, 10.104, 11.723], [7.872, 6.982, 7.521], [10.147, 10.115, 5.419], [5.003, 0.852, 5.183], [8.446, 8.053, 11.814], [10.43, 7.962, 9.461], [0.218, 3.897, 7.439], [5.873, 1.598, 10.303], [4.975, 5.214, 10.034], [9.927, 5.966, 6.003], [1.153, 6.205, 8.002], [2.191, 6.406, 13.48], [7.592, 0.254, 5.193], [1.66, 8.798, 12.537], [3.555, 4.084, 7.947], [7.327, 2.099, 9.865], [3.673, 4.786, 15.018], [3.829, 3.837, 11.966], [0.217, 3.642, 10.65], [6.264, 4.364, 6.188], [5.043, 4.939, 11.686], [10.103, 0.161, 9.574], [10.201, 5.073, 9.982], [4.898, 4.13, 8.861], [8.495, 2.025, 13.921], [6.743, 2.852, 5.739], [3.355, 4.049, 6.321], [0.934, 3.393, 14.613], [0.94, 9.397, 7.572], [4.732, 4.597, 5.633], [8.635, 9.6, 5.72], [7.433, 8.55, 9.605], [4.683, 9.417, 21.001], [1.557, 3.864, 17.733], [8.202, 6.408, 16.765], [6.972, 1.395, 16.691], [2.827, 2.422, 18.576], [7.452, 0.67, 22.761], [2.154, 9.415, 20.795], [0.912, 2.417, 22.383], [7.452, 7.673, 22.773], [3.004, 8.942, 16.936], [7.452, 4.166, 22.767], [5.009, 4.171, 22.81], [7.277, 9.426, 18.532], [5.008, 7.665, 22.812], [4.688, 2.419, 20.996], [0.47, 8.345, 15.616], [8.394, 9.343, 16.893], [8.621, 4.255, 19.199], [6.152, 7.5, 18.646], [3.891, 5.902, 17.304], [6.157, 2.418, 22.39], [9.93, 9.416, 21.004], [4.978, 0.826, 15.891], [6.421, 4.27, 17.886], [7.746, 2.534, 18.281], [5.01, 0.67, 22.812], [7.403, 5.926, 20.812], [6.156, 9.417, 22.393], [3.268, 7.671, 19.139], [4.247, 2.428, 17.17], [1.477, 10.091, 15.926], [0.907, 5.918, 22.386], [0.527, 2.69, 16.42], [2.295, 9.439, 18.756], [0.72, 6.548, 17.864], [3.569, 7.667, 21.281], [6.152, 5.918, 22.393], [0.52, 9.467, 17.955], [8.932, 9.468, 13.944], [8.816, 7.669, 21.294], [3.117, 0.413, 15.227], [7.402, 9.419, 20.808], [4.998, 4.146, 16.23], [4.686, 5.919, 20.993], [10.264, 4.171, 22.814], [5.79, 7.129, 15.742], [2.205, 7.67, 22.759], [3.406, 0.558, 19.19], [9.932, 5.921, 21.0], [2.357, 5.721, 18.57], [7.474, 5.844, 18.671], [0.056, 0.899, 15.26], [3.572, 4.168, 21.278], [8.671, 7.732, 19.071], [6.162, 9.277, 11.894], [2.159, 2.42, 20.795], [9.222, 2.771, 17.048], [2.205, 4.164, 22.752], [4.7, 7.792, 17.309], [3.574, 0.668, 21.278], [8.82, 4.17, 21.293], [10.265, 0.669, 22.812], [9.935, 2.421, 21.0], [0.91, 9.415, 22.385], [1.596, 1.231, 17.381], [8.822, 0.669, 21.29], [2.205, 0.665, 22.749], [5.649, 10.492, 14.162], [9.895, 7.9, 17.266], [2.156, 5.924, 20.799], [10.263, 7.666, 22.817], [7.407, 2.423, 20.806], [8.391, 0.387, 15.349], [6.733, 4.804, 15.128], [10.473, 1.996, 13.217], [2.479, 4.314, 13.448], [6.817, 3.149, 13.587], [5.567, 9.742, 17.377], [3.535, 4.168, 19.26], [0.922, 6.754, 14.836], [5.339, 2.592, 14.896], [4.172, 6.509, 14.115], [8.186, 0.166, 11.01], [0.942, 3.773, 12.05], [8.19, 0.688, 19.113], [7.739, 3.923, 10.412], [2.94, 2.663, 10.796], [1.398, 0.948, 12.156]]}, "structure_after_r2SCAN": {"cell_angstrom": [10.5, 10.5, 28.0], "elements": "O O O O Si O O Si Si Si O O Si O O O O Si Si O O O O O Si Si O Si O O O O O Si Si Si O Si Si Si Si O O O O O O Si O O O O O O O O O O Si Si Si O O Si O O Si O O O Si O O O O O Hf O O Hf O O O O Hf O O O O O O O Hf O Hf O Hf O O Hf O O Hf Hf Hf Hf O Hf Hf O O Hf O O Hf O O O O O O Hf Hf O Hf O O O O O Hf Hf Hf O O Hf O Hf O O Hf O O O In O In In In O O Li O Li O O O Li Li O", "tags": "1011010000011000100100010110010101111111100011011001010111101110100100012111122221221221111122111222111211122112121221212111211212122222122112221111111111111111", "positions_angstrom": [[1.614, 6.569, 10.847], [8.428, 9.501, 7.33], [1.193, 2.812, 9.546], [10.421, 6.944, 13.048], [6.46, 1.243, 5.853], [5.105, 6.072, 12.607], [7.334, 5.438, 5.57], [0.918, 10.482, 6.368], [5.293, 10.36, 8.098], [8.407, 6.592, 6.029], [3.147, 2.494, 5.936], [8.141, 6.701, 14.113], [7.67, 9.103, 11.086], [2.041, 4.934, 5.907], [6.105, 4.55, 7.82], [6.341, 0.931, 7.446], [5.36, 0.136, 9.676], [0.314, 2.493, 8.18], [7.405, 8.448, 8.025], [1.984, 9.658, 10.101], [0.814, 1.424, 7.09], [8.409, 8.034, 5.198], [5.873, 8.886, 7.637], [6.556, 3.97, 11.765], [0.693, 5.272, 6.774], [5.344, 10.291, 12.556], [5.736, 1.304, 11.923], [3.574, 0.929, 5.982], [9.287, 2.164, 8.573], [4.889, 2.65, 9.594], [3.861, 0.274, 7.457], [3.809, 10.097, 12.091], [2.281, 0.068, 5.47], [0.631, 9.432, 9.184], [1.408, 7.129, 12.38], [7.306, 6.093, 15.328], [9.546, 2.518, 11.039], [0.614, 6.447, 9.551], [8.928, 1.249, 9.972], [9.014, 7.788, 13.276], [2.238, 10.003, 11.698], [7.872, 6.982, 7.521], [10.147, 10.115, 5.419], [5.003, 0.852, 5.183], [8.52, 7.917, 11.748], [10.471, 7.946, 9.489], [0.218, 3.897, 7.439], [5.878, 1.557, 10.302], [4.981, 5.189, 10.05], [9.927, 5.966, 6.003], [1.153, 6.205, 8.002], [2.294, 6.298, 13.436], [7.592, 0.254, 5.193], [1.679, 8.719, 12.517], [3.555, 4.084, 7.947], [7.362, 1.974, 9.884], [3.775, 4.592, 14.968], [3.891, 3.73, 11.933], [0.251, 3.621, 10.648], [6.264, 4.364, 6.188], [5.114, 4.83, 11.679], [10.173, 0.162, 9.555], [10.246, 5.061, 10.004], [4.898, 4.13, 8.861], [8.564, 1.83, 13.864], [6.743, 2.852, 5.739], [3.355, 4.049, 6.321], [1.013, 3.21, 14.577], [0.94, 9.397, 7.572], [4.732, 4.597, 5.633], [8.635, 9.6, 5.72], [7.486, 8.556, 9.591], [4.807, 9.107, 20.912], [1.656, 3.59, 17.672], [8.325, 6.131, 16.661], [7.07, 1.146, 16.62], [2.923, 2.13, 18.502], [7.576, 0.361, 22.672], [2.278, 9.105, 20.706], [1.036, 2.108, 22.294], [7.576, 7.363, 22.683], [3.119, 8.668, 16.847], [7.576, 3.856, 22.678], [5.133, 3.861, 22.72], [7.401, 9.124, 18.458], [5.132, 7.355, 22.723], [4.812, 2.11, 20.907], [0.564, 8.091, 15.528], [8.512, 9.075, 16.823], [8.74, 3.958, 19.11], [6.282, 7.204, 18.564], [4.035, 5.618, 17.257], [6.281, 2.108, 22.301], [10.054, 9.107, 20.915], [5.076, 0.58, 15.854], [6.532, 4.003, 17.812], [7.84, 2.244, 18.227], [5.134, 0.36, 22.723], [7.527, 5.616, 20.723], [6.28, 9.107, 22.304], [3.397, 7.38, 19.054], [4.348, 2.169, 17.107], [1.584, 9.841, 15.832], [1.031, 5.608, 22.297], [0.629, 2.432, 16.361], [2.404, 9.139, 18.663], [0.864, 6.292, 17.766], [3.693, 7.358, 21.192], [6.276, 5.609, 22.304], [0.631, 9.2, 17.871], [8.983, 9.244, 13.902], [8.94, 7.359, 21.205], [3.223, 0.158, 15.151], [7.526, 9.109, 20.719], [5.098, 3.906, 16.175], [4.81, 5.61, 20.904], [10.388, 3.862, 22.725], [5.914, 6.883, 15.683], [2.329, 7.361, 22.67], [3.506, 0.26, 19.099], [10.056, 5.611, 20.911], [2.48, 5.427, 18.49], [7.607, 5.556, 18.577], [0.164, 0.665, 15.164], [3.696, 3.859, 21.189], [8.81, 7.429, 18.986], [6.252, 9.181, 11.843], [2.283, 2.11, 20.706], [9.342, 2.437, 17.018], [2.329, 3.855, 22.663], [4.819, 7.518, 17.247], [3.698, 0.358, 21.189], [8.944, 3.86, 21.204], [10.389, 0.359, 22.723], [10.059, 2.112, 20.911], [1.034, 9.105, 22.296], [1.702, 0.961, 17.282], [8.946, 0.359, 21.201], [2.329, 0.356, 22.66], [5.751, 10.299, 14.117], [10.018, 7.638, 17.179], [2.28, 5.614, 20.71], [10.387, 7.356, 22.727], [7.531, 2.114, 20.717], [8.487, 0.171, 15.292], [6.831, 4.552, 15.054], [10.536, 1.856, 13.169], [2.55, 4.182, 13.423], [6.856, 2.918, 13.495], [5.68, 9.472, 17.337], [3.648, 3.866, 19.177], [0.97, 6.492, 14.759], [5.411, 2.352, 14.841], [4.263, 6.346, 14.11], [8.321, 0.09, 11.056], [1.007, 3.709, 12.03], [8.297, 0.388, 19.033], [7.804, 3.8, 10.382], [2.909, 2.57, 10.812], [1.526, 0.888, 12.112]]}, "run_times": ["melt and quench of 2 cells with the learned potential PET-MAD, 64 runs (160 atoms): 4,083 to 8,524 s each on 4 vCPUs (AMD EPYC).", "r²SCAN relaxation, 127 runs (160 atoms): 105 to 904 s each on 16 vCPUs (AMD EPYC, Intel Xeon).", "HSE06 single point, 4 runs (160 atoms): 442 to 1,433 s each on 16 vCPUs (AMD EPYC, Intel Xeon)."]}